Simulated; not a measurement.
{"formula": "LaZnAsN", "space_group": "P6_3mc", "property": "plasma frequency and Fermi velocity", "method": {"name": "r²SCAN", "program": "The DFT code and BoltzTraP2 26.3.1", "known_error": "In our tests on 28 metals, its plasma frequencies missed the measured ones by 13% in the median and were mostly too high, most of all in the magnets Fe and FeSn, at 1.7 and 2.6 times the measured."}, "notes": ["BoltzTraP2 interpolated the bands from 120 irreducible k-points. The sums over the Fermi surface are at 300 K, without spin–orbit coupling. The plasma frequency is Drude's, unscreened. All electrons are taken to have one mean free path λ, which isn't calculated. Correlations that make electrons heavier are left out.", "These are the figures of the magnetic order that is given, and can change much with that order."], "caution": "The crystal's structure or ground state is in some doubt; see the notes after the results.", "structure": {"cell": {"a": 4.02, "c": 11.683}, "sites": [["La", "2b", "1/3", "2/3", 0], ["Zn", "2a", 0, 0, 0.2143], ["As", "2b", "1/3", "2/3", 0.2953], ["N", "2a", 0, 0, 0.049]], "relaxed_in": "r²SCAN", "starting_structure": "a calculated one from the Alexandria database"}, "values": {"plasma_frequency_eV": 2.89, "rms_fermi_velocity_1e5_m_per_s": 2.74, "resistivity_times_mean_free_path_1e-16_ohm_m2": 19.4, "lowest_plasma_frequency_eV": 2.41, "highest_plasma_frequency_eV": 3.1, "resistivity_times_mean_free_path_along_best_axis_1e-16_ohm_m2": 18.1, "resistivity_times_mean_free_path_along_worst_axis_1e-16_ohm_m2": 22.6, "spin_polarisation_of_current_percent": -14}, "ground_state": {"method": "r²SCAN", "program": "dft", "energy_above_hull_meV_per_atom": 88, "magnetic_order": "ferromagnetic", "kind_of_order_is_decided_in_this_method": false}, "notes_on_the_results": {"notes": ["The plasma frequency is 3.10 eV in the ab plane and 2.41 along c, with a root mean square of 2.89.", "The resistivity times λ is 18.1 × 10⁻¹⁶ Ω m² in the ab plane and 22.6 along c, with a harmonic mean of 19.4.", "The mean plasma frequency is 1.89 eV for the majority spin and 2.18 eV for the minority spin, which add in squares. In these sums the two spins have 0.23 and 0.64 states per eV and atom, with root-mean-square velocities of 3.47 and 2.42 × 10⁵ m/s. With one relaxation time, the current's spin polarisation is 14%, in favour of the minority spin.", "The remaining notes are on the crystal's structure and ground state.", "The magnetic order is undecided, since the lowest states are too close to rank with confidence. DFT often gives a metal weak moments that the real one lacks, so this one's may not be real."]}, "run_times": {"this_property": ["r²SCAN single point with band energies, 3 runs (8 atoms, 864 k-points, spin-polarised): from 20 s (bands at 120 k-points) to 54 s (bands at 320 k-points) on 16 vCPUs (Intel Xeon), summing to 95 s.", "BoltzTraP2, band interpolation and Boltzmann transport, 2 runs (8 atoms, 12 bands): 6 s (120 irreducible k-points) and 7 s (57 irreducible k-points) on 4 vCPUs (AMD EPYC).", "Together these used 26 vCPU-minutes."]}}